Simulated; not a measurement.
{"formula": "Na2Zn(SeO4)2·2H2O", "space_group": "P-1", "property": "elastic stiffness", "method": {"name": "r²SCAN, from the stresses under strains of about 1% with the atoms relaxed, at 0 K", "program": "dft", "known_error": "In our tests of r²SCAN on semiconductors and insulators without moments, the bulk modulus was typically 6% from the measured one (167 crystals), and the shear modulus 4%, mostly too high (57)."}, "notes": ["The constants are the independent ones, in Voigt's notation, with x along a and y in the plane of a and b.", "The first three moduli are a polycrystal's, as Hill's means of Reuss's and Voigt's bounds, and they give the sound speeds and the Debye temperature. The hydrostatic bulk modulus is a single crystal's, in the limit of zero pressure. The minimum conductivity is Cahill's estimate of what vibrations alone would carry in the same solid fully disordered, at high temperature, and isn't the crystal's.", "An elastically stable crystal can still have unstable vibrations.", "The remaining notes are on the crystal's structure and ground state.", "The gap in r²SCAN is typically 20 to 30% too narrow, by our tests."], "structure": {"cell": {"a": 5.543, "b": 5.935, "c": 7.137, "alpha": 108.23, "beta": 98.67, "gamma": 107.84}, "sites": [["Na", "2i", 0.3435, 0.7195, 0.25], ["Zn", "1a", 0, 0, 0], ["H", "2i", 0.0805, 0.1536, 0.7026], ["H", "2i", 0.1407, 0.124, 0.3893], ["Se", "2i", 0.3291, 0.6639, 0.7597], ["O", "2i", 0.0713, 0.9599, 0.271], ["O", "2i", 0.0819, 0.6595, 0.8664], ["O", "2i", 0.2847, 0.3635, 0.6277], ["O", "2i", 0.3486, 0.8297, 0.6155], ["O", "2i", 0.3994, 0.229, 0.0509]], "relaxed_in": "r²SCAN", "starting_structure": "a measured one from the Crystallography Open Database"}, "values": {"bulk_modulus_GPa": 48.8, "shear_modulus_GPa": 24.5, "young_modulus_GPa": 62.8, "poisson_ratio": 0.29, "elastically_stable": true, "elastic_constants_GPa": {"C11": 99.5, "C12": 34.2, "C13": 26.2, "C22": 84.6, "C23": 30.2, "C33": 83.6, "C44": 25.5, "C55": 23.1, "C66": 21.2, "C14": 4.0, "C15": 0.8, "C16": -11.6, "C24": 5.0, "C25": 1.2, "C26": 6.8, "C34": 9.9, "C35": -1.8, "C36": -2.4, "C45": 0.5, "C46": -0.8, "C56": 2.4}, "density_g_per_cm3": 3.52, "hydrostatic_bulk_modulus_GPa": 47.7, "bulk_modulus_bounds_GPa": [47.7, 49.9], "shear_modulus_bounds_GPa": [23.1, 25.8], "universal_anisotropy_index": 0.62, "bulk_over_shear_modulus": 1.99, "young_moduli_along_x_y_z_GPa": [73.9, 61.2, 67.7], "linear_compressibilities_along_x_y_z_per_TPa": [6.03, 6.55, 8.41], "longitudinal_sound_speed_km_per_s": 4.81, "transverse_sound_speed_km_per_s": 2.63, "mean_sound_speed_km_per_s": 2.94, "debye_temperature_K": 396, "minimum_lattice_thermal_conductivity_W_per_m_K": 1.2}, "ground_state": {"method": "r²SCAN", "program": "dft", "energy_above_hull_meV_per_atom": 0, "magnetic_order": "none"}, "run_times": {"this_property": ["r²SCAN relaxation in a fixed cell for the elastic constants, 13 runs (19 atoms, 100 k-points): from 12 s (2 steps) to 32 s (7 steps) on 16 vCPUs (AMD EPYC), summing to 4.7 min."]}}